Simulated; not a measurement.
{"formula": "K2PrCl5", "space_group": "Pnma", "property": "phonon spectrum", "method": {"name": "harmonic phonons by finite displacements in r²SCAN+rVV10", "program": "Our DFT code for the forces and phonopy 4.13 for the interpolation, with our own scripts for the force constants and sums", "known_error": "In our tests of r²SCAN on insulators without moments, the highest optical frequency at Γ, without any longitudinal shift, was typically 1.3% from the measured one (91 crystals) and the entropy at 298 K 1.2% (62), with nine in ten within about 6 and 4%, but one soft polar mode was 30% too low."}, "notes": ["The force constants are from frozen waves at 8 distinct wavevectors, on a superlattice that is at least 15 Å across.", "The LO–TO splitting is from Born charges and ε∞ found by perturbation theory in our DFT code with r²SCAN.", "The optical frequencies at Γ are without the shift of the longitudinal modes.", "The sums over the modes are given whether or not the crystal survives to each temperature, and leave out anharmonicity and thermal expansion.", "The sums also lack the part of the 4f electrons that are held in the core.", "An instability between the calculated wavevectors could be missed, as could a weak one to a uniform strain.", "The Debye temperature is that of a Debye spectrum with the same mean frequency, and can lie far from the usual one, which rests on the sound waves.", "The dispersion's lines are in the reciprocal axes of the conventional cell, and run from Γ up to the wave that doubles the primitive cell. A point with * is interpolated, which is least sure for the lowest branches, and can make a real mode imaginary. At ζ = 0 the longitudinal modes have their shift for that direction. Only the lowest and the highest modes are listed, and … stands for the rest.", "Wavevectors q are in the reciprocal axes of the conventional cell.", "Our tests of these vibrations against measurement had no crystal with a partly filled 4f shell in the core.", "The remaining notes are on the crystal's structure and ground state.", "Pr is calculated as trivalent, with its 4f electrons held in the core, so their moment and levels are left out. Its PAW file is pslibrary's, regenerated with an added f projector that was set by agreement with VASP.", "The gap in r²SCAN+rVV10 is usually too narrow, but the 4f levels that are left out, above all Pr's and Tb's, can really lie inside a wide gap, and make the real one narrower still."], "values": {"has_imaginary_modes": false, "highest_frequency_cm-1": 263, "optical_frequencies_at_gamma_cm-1": [44, 46, 47, 48, 56, 56, 68, 69, 70, 72, 74, 79, 80, 81, 83, 84, 84, 84, 85, 89, 92, 98, 99, 100, 101, 101, 103, 104, 105, 109, 111, 111, 113, 113, 115, 116, 118, 122, 123, 123, 124, 125, 125, 129, 134, 134, 135, 139, 141, 142, 145, 147, 148, 149, 150, 156, 157, 157, 157, 157, 160, 167, 167, 167, 173, 174, 177, 182, 185, 191, 194, 198, 201, 201, 205, 206, 206, 206, 209, 214, 214, 219, 220, 221, 221, 223, 224, 226, 238, 240, 245, 251, 253], "highest_longitudinal_frequency_at_gamma_cm-1": 263, "frequencies_at_zone_boundary_cm-1": {"q = (1/2, 0, 0)": [24, 24, 29, 29, 40, 40, 60, 60, 64, 64, 72, 72, 72, 72, 72, 72, 78, 78, 85, 85, 85, 85, 91, 91, 98, 98, 101, 101, 103, 103, 108, 108, 111, 111, 113, 113, 115, 115, 118, 118, 120, 120, 125, 125, 127, 127, 132, 132, 134, 134, 134, 134, 144, 144, 151, 151, 153, 153, 155, 155, 157, 157, 160, 160, 168, 168, 170, 170, 176, 176, 184, 184, 191, 191, 205, 205, 206, 206, 206, 206, 210, 210, 213, 213, 220, 220, 222, 222, 224, 224, 238, 238, 251, 251, 253, 253], "q = (0, 0, 1/2)": [33, 33, 44, 44, 56, 56, 57, 57, 61, 61, 65, 65, 70, 70, 75, 75, 78, 78, 85, 85, 86, 86, 87, 87, 93, 93, 99, 99, 101, 101, 104, 104, 106, 106, 109, 109, 112, 112, 117, 117, 124, 124, 126, 126, 129, 129, 133, 133, 136, 136, 139, 139, 142, 142, 146, 146, 149, 149, 152, 152, 156, 156, 160, 160, 168, 168, 172, 172, 182, 182, 182, 182, 188, 188, 202, 202, 205, 205, 206, 206, 206, 206, 217, 217, 220, 220, 227, 227, 229, 229, 239, 239, 249, 249, 254, 254], "q = (1/2, 0, 1/2)": [40, 40, 45, 45, 56, 56, 58, 58, 59, 59, 66, 66, 67, 67, 78, 78, 78, 78, 80, 80, 89, 89, 90, 90, 92, 92, 96, 96, 103, 103, 105, 105, 105, 105, 107, 107, 113, 113, 116, 116, 121, 121, 126, 126, 132, 132, 132, 132, 134, 134, 139, 139, 143, 143, 145, 145, 147, 147, 153, 153, 155, 155, 160, 160, 170, 170, 176, 176, 177, 177, 182, 182, 193, 193, 205, 205, 205, 205, 206, 206, 211, 211, 214, 214, 217, 217, 220, 220, 231, 231, 239, 239, 250, 250, 255, 255], "q = (1/2, 1/2, 0)": [40, 40, 40, 40, 49, 49, 49, 49, 67, 67, 67, 67, 80, 80, 80, 80, 86, 86, 86, 86, 89, 89, 89, 89, 94, 94, 94, 94, 103, 103, 103, 103, 108, 108, 108, 108, 119, 119, 119, 119, 122, 122, 122, 122, 128, 128, 128, 128, 133, 133, 133, 133, 146, 146, 146, 146, 149, 149, 149, 149, 165, 165, 165, 165, 171, 171, 171, 171, 184, 184, 184, 184, 189, 189, 189, 189, 206, 206, 206, 206, 215, 215, 215, 215, 219, 219, 219, 219, 233, 233, 233, 233, 256, 256, 256, 256], "q = (0, 1/2, 0)": [42, 42, 46, 46, 48, 48, 53, 53, 61, 61, 64, 64, 74, 74, 79, 79, 84, 84, 85, 85, 87, 87, 95, 95, 97, 97, 100, 100, 102, 102, 105, 105, 107, 107, 110, 110, 115, 115, 115, 115, 121, 121, 123, 123, 127, 127, 132, 132, 132, 132, 137, 137, 140, 140, 146, 146, 149, 149, 155, 155, 163, 163, 167, 167, 169, 169, 171, 171, 178, 178, 184, 184, 189, 189, 191, 191, 204, 204, 205, 205, 215, 215, 216, 216, 221, 221, 222, 222, 231, 231, 234, 234, 253, 253, 257, 257], "q = (0, 1/2, 1/2)": [43, 43, 48, 48, 49, 49, 56, 56, 65, 65, 67, 67, 75, 75, 78, 78, 81, 81, 84, 84, 84, 84, 90, 90, 92, 92, 94, 94, 98, 98, 108, 108, 108, 108, 116, 116, 117, 117, 120, 120, 120, 120, 124, 124, 129, 129, 129, 129, 134, 134, 139, 139, 142, 142, 148, 148, 149, 149, 152, 152, 158, 158, 159, 159, 167, 167, 169, 169, 176, 176, 180, 180, 190, 190, 193, 193, 206, 206, 206, 206, 215, 215, 215, 215, 219, 219, 223, 223, 231, 231, 240, 240, 253, 253, 256, 256], "q = (1/2, 1/2, 1/2)": [43, 43, 43, 43, 55, 55, 55, 55, 66, 66, 66, 66, 74, 74, 74, 74, 81, 81, 81, 81, 90, 90, 90, 90, 95, 95, 95, 95, 104, 104, 104, 104, 111, 111, 111, 111, 116, 116, 116, 116, 123, 123, 123, 123, 130, 130, 130, 130, 141, 141, 141, 141, 142, 142, 142, 142, 149, 149, 149, 149, 160, 160, 160, 160, 169, 169, 169, 169, 178, 178, 178, 178, 191, 191, 191, 191, 204, 204, 204, 204, 216, 216, 216, 216, 220, 220, 220, 220, 239, 239, 239, 239, 253, 253, 253, 253]}, "dispersion_cm-1": {"(ζ, 0, 0)": {"ζ = 0": [0, 0, 0, 45, 46, 47, 48, 56, 56, 68, 69, 70, 72, 74, 79, 80, 81, "…", 240, 245, 250, 253, 258], "ζ = 1/4*": [12, 15, 21, 36, 40, 47, 56, 57, 59, 67, 70, 70, 70, 73, 77, "…", 239, 248, 251, 253, 256], "ζ = 1/2": [24, 24, 29, 29, 40, 40, 60, 60, 64, 64, 71, 71, 72, 72, 72, 72, 78, 78, 85, 85, 85, 85, 91, 91, 98, 98, 101, 101, 103, 103, "…", 222, 222, 223, 223, 238, 238, 251, 251, 253, 253]}, "(0, ζ, 0)": {"ζ = 0": [0, 0, 0, 44, 46, 47, 48, 56, 56, 68, 69, 70, 72, 74, 79, 80, 81, "…", 240, 245, 251, 253, 259], "ζ = 1/4*": [22, 24, 38, 47, 47, 50, 51, 56, 59, 63, 66, 66, 70, 74, 76, 80, "…", 241, 244, 253, 255, 259], "ζ = 1/2": [42, 42, 46, 46, 48, 48, 53, 53, 61, 61, 64, 64, 73, 73, 79, 79, 84, 84, 85, 85, 87, 87, 95, 95, 97, 97, 100, 100, 102, 102, "…", 221, 221, 231, 231, 234, 234, 253, 253, 257, 257]}, "(0, 0, ζ)": {"ζ = 0": [0, 0, 0, 44, 46, 48, 48, 56, 56, 68, 69, 70, 72, 74, 79, 80, 81, "…", 240, 245, 251, 252, 263], "ζ = 1/4*": [19, 25, 37, 44, 47, 48, 53, 56, 57, 62, 68, 71, 71, 73, 76, "…", 238, 239, 241, 252, 252, 260], "ζ = 1/2": [33, 33, 44, 44, 56, 56, 57, 57, 61, 61, 65, 65, 71, 71, 75, 75, 78, 78, 85, 85, 86, 86, 87, 87, 93, 93, 99, 99, 101, 101, "…", 227, 227, 229, 229, 239, 239, 249, 249, 254, 254]}}, "density_of_states": {"bin_width_cm-1": 20, "percent_of_modes": [0, 2, 6, 9, 12, 12, 13, 10, 9, 6, 11, 6, 5, 0]}, "mean_frequency_cm-1": 139, "mean_frequency_by_element_cm-1": {"K": 113, "Pr": 117, "Cl": 154}, "debye_temperature_of_the_mean_frequency_K": 267, "widest_gap_cm-1": 0, "zero_point_energy_meV_per_atom": 25.9, "vibrational_free_energy_meV_per_atom": {"50 K": 25, "100 K": 20, "200 K": -3, "298 K": -37, "600 K": -186, "1000 K": -443}, "vibrational_entropy_J_per_K_mol_atoms": {"50 K": 5.0, "100 K": 14.4, "200 K": 28.7, "298 K": 38.1, "600 K": 55.1, "1000 K": 67.7}, "isochoric_heat_capacity_J_per_K_mol_atoms": {"50 K": 9.3, "100 K": 17.8, "200 K": 22.7, "298 K": 23.9, "600 K": 24.7, "1000 K": 24.8}, "isochoric_specific_heat_at_298_K_J_per_g_K": 0.482, "mean_on_site_force_constant_N_per_m": {"K": 32, "Pr": 155, "Cl": 57}, "rms_displacement_along_one_axis_at_298_K_Å": {"K": 0.151, "Pr": 0.112, "Cl": 0.139}, "rms_displacement_along_one_axis_at_0_K_Å": {"K": 0.066, "Pr": 0.039, "Cl": 0.062}, "rms_displacement_by_axis_at_298_K_Å": {"K": {"a": 0.152, "b": 0.143, "c": 0.158}, "Pr": {"a": 0.124, "b": 0.1, "c": 0.111}, "Cl": {"a": 0.148, "b": 0.134, "c": 0.134}}}, "structure": {"cell": {"a": 12.538, "b": 8.75, "c": 7.908}, "sites": [["K", "8d", 0.1718, 0.0058, 0.0524], ["Pr", "4c", 0.0075, 0.25, 0.5799], ["Cl", "4c", 0.0057, 0.25, 0.9344], ["Cl", "4c", 0.184, 0.25, 0.3664], ["Cl", "4c", 0.2898, 0.25, 0.8319], ["Cl", "8d", 0.0796, 0.545, 0.6692]], "relaxed_in": "r²SCAN+rVV10", "starting_structure": "a calculated one from the Materials Project"}, "ground_state": {"method": "r²SCAN+rVV10", "program": "our DFT code", "energy_above_hull_meV_per_atom": 0, "magnetic_order_without_4f_moments": "none"}, "notes_on_the_results": {"notes": ["The zone's boundary is listed only where a wave doubles the cell. The softest mode there has 43% of its kinetic energy on Cl, 36% on Pr and 21% on K, and moves the atoms mostly along c.", "The spectrum has no gap wider than 6 cm⁻¹."]}, "run_times": {"this_property": ["Our DFT code, r²SCAN+rVV10 single point (32 atoms, 16 k-points): 34 s on 4 vCPUs (AMD EPYC).", "Our DFT code, r²SCAN+rVV10 single point, 120 runs: from 13 s (32 atoms, 16 k-points) to 56 s (64 atoms, 8 k-points) on 16 vCPUs (AMD EPYC), summing to 57 min.", "Our DFT code, r²SCAN DFPT permittivity and Born charges with their ground state (32 atoms, 18 k-points): 4.8 min on 16 vCPUs (AMD EPYC).", "phonopy, phonon spectrum and thermal properties from given force constants (32 atoms): 5 s on 4 vCPUs (AMD EPYC).", "phonopy, phonon density of states from given force constants (32 atoms): 2 s on 4 vCPUs (AMD EPYC).", "phonopy, phonon dispersion from given force constants (32 atoms): 2 s on 4 vCPUs (AMD EPYC).", "Together these used 17 vCPU-hours."]}}